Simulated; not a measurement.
{"formula": "Ce3Si2S8Br", "space_group": "C2/c", "property": "surface energy and band edges", "of": {"face": "(1 1 0)", "terminations": ["2 Br, with Ce at 0.51 Å beneath it as cut", "Ce, with S at 0.24 Å beneath it as cut"]}, "method": {"name": "r²SCAN on a slab", "program": "dft"}, "notes": ["The cut breaks 8.3 Ce–S (2.93 to 3.04 Å) and 3.1 Ce–Br (3.08 to 3.38 Å) bonds per nm², for the two new faces together.", "The slab's two sides differ, so its energy and stress are their means, and any pair of numbers is in the order of the terminations.", "The slab is bare and stoichiometric. A learned potential (PET-OMat) chose its cut.", "The remaining notes are on the crystal's structure and ground state.", "r²SCAN leaves the 4f electron of trivalent Ce at the Fermi level, which can make an insulator a metal. A partly filled 4f shell has several states in r²SCAN, and a calculation can end in one that is up to 0.1 eV per atom above the lowest.", "r²SCAN can choose the wrong magnetic order, or give one to a crystal that really has none."], "caution": "Some of these results are doubtful; see the notes after them.", "structure": {"cell": {"a": 15.817, "b": 7.783, "c": 11.015, "beta": 97.07}, "sites": [["Ce", "4e", 0, 0.1093, 0.25], ["Ce", "8f", 0.1953, 0.3778, 0.6845], ["Si", "8f", 0.1603, 0.0334, 0.0307], ["S", "8f", 0.067, 0.1549, 0.5506], ["S", "8f", 0.1457, 0.2473, 0.1434], ["S", "8f", 0.1489, 0.0924, 0.8421], ["S", "8f", 0.2167, 0.4288, 0.4151], ["Br", "4e", 0, 0.5055, 0.25]], "relaxed_in": "r²SCAN", "starting_structure": "a measured one from the Crystallography Open Database", "slab": {"atoms": 84, "thickness_A": 20.9, "surface_cell": {"a": 8.81, "b": 11.01, "gamma": 96.3}}}, "values": {"mean_surface_energy_J_per_m2": null, "ionisation_energy_eV": null, "electron_affinity_eV": null}, "ground_state": {"method": "r²SCAN", "program": "dft", "energy_above_hull_meV_per_atom": 0, "magnetic_order": "ferrimagnetic", "kind_of_order_is_decided_in_this_method": false}, "notes_on_the_results": {"notes": ["Those differ slightly, which adds to the error of any difference between the runs, and can by itself fail a check.", "As cut, the slab seems to have an electric field inside, from a polar cut or from charge that passes between its sides, and it wasn't relaxed. Another termination of this face needn't have one. Such a field tilts a slab's levels, and makes its energy depend on its thickness. So its figures are unreliable, and none is given as a value.", "The remaining notes are on the crystal's structure and ground state.", "The magnetic order is undecided, since the lowest states are too close to rank with confidence.", "Beside the open 4f shell of trivalent Ce, the gap in r²SCAN usually opens at the 4f levels, and one of this size was typically a third of HSE06's in our tests."], "on_the_method": {"known_error": "None applies, since it gives no value."}}, "run_times": {"this_property": ["The learned potential PET-OMat, first guess at the structure, which DFT may not use (28 atoms): 9 s on 4 vCPUs (AMD EPYC).", "The learned potential PET-OMat, screening and relaxations of candidate slabs, 4 runs: from 47 s (at most 96 atoms, 1 face) to 5.4 min (at most 96 atoms, 12 faces) on 16 vCPUs, summing to 10 min.", "r²SCAN relaxation in a fixed cell, 6 runs (spin-polarised, cell with vacuum): from 3.3 min (28 atoms, 9 k-points, 7 steps) to 16 min (84 atoms, 6 k-points, 12 steps) on 16 vCPUs (Intel Xeon), summing to 51 min.", "r²SCAN single point, 13 runs (spin-polarised): from 60 s (28 atoms, 6 k-points, cell with vacuum) to 29 min (84 atoms, 12 k-points, cell with vacuum) on 16 vCPUs (Intel Xeon), summing to 2.3 h.", "r²SCAN single point (84 atoms, 35 k-points, spin-polarised, cell with vacuum): 47 min on 32 vCPUs (Intel Xeon).", "r²SCAN single point with band energies, 3 runs (spin-polarised, cell with vacuum): from 8.8 min to 18 min (both of those: 84 atoms, 12 k-points, bands at 17 k-points) on 16 vCPUs, summing to 38 min.", "HSE06 single point with band energies (28 atoms, 15 k-points, bands at 4 k-points, spin-polarised): 32 min on 32 vCPUs (Intel Xeon).", "r²SCAN single point with band energies, 2 runs (28 atoms, bands at 1 k-point, spin-polarised): 7.2 min (15 k-points) and 12 min (30 k-points) on 16 vCPUs (Intel Xeon).", "HSE06 single point, with its SCF unconverged, 4 runs (56 atoms, spin-polarised, cell with vacuum): from 30 min (4 k-points) to 56 min (6 k-points) on 32 vCPUs (Intel Xeon), summing to 2.6 h.", "HSE06 single point, with its SCF unconverged, 2 runs (28 atoms, 6 k-points, spin-polarised, cell with vacuum): 3.5 to 11 min each on 16 vCPUs.", "r²SCAN single point, with its SCF unconverged (28 atoms, 4×4×4 k-mesh, spin-polarised): 11 min on 16 vCPUs (Intel Xeon).", "r²SCAN single point (28 atoms, 4×4×4 k-mesh, spin-polarised): 21 min on 16 vCPUs (Intel Xeon).", "Together these used 208 vCPU-hours.", "These runs were for 4 cuts of its faces together."]}}